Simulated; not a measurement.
{"material": "amorphous La₀.₇Si₀.₃O₁.₆₅ on monolayer MoS₂", "family": "amorphous insulators on monolayer channels", "design": {"channel": "MoS2", "host": "La", "guest": "Si", "share": 0.3, "nitrogen": 0}, "what": "one periodic stack of amorphous La₀.₇Si₀.₃O₁.₆₅ and monolayer MoS₂, with two interfaces", "formula": "La28Mo12H8O70S24Si12", "method": "A stack is periodic, with one perfect trigonal prismatic sheet of 12 formula units between the two faces of a film of the insulator. The film was melted and quenched alone by the learned potential PET-MAD, with every mass set to 25 u, and four hydrogens on each face, which extra anions balance (two H₂O in an oxide). Restraints kept it within 21 Å, the anions apart, and each hydrogen on an anion near its face. That potential, with D3's dispersion, laid the sheet on the film and set the stack's height. Then r²SCAN+rVV10 relaxed its atoms for up to about eight steps at Γ, and r²SCAN at one other k-point lined up the sheet and the film's middle by the potentials at their atoms. The insulator's edges are medians over 6 cells of the glass alone, which PET-MAD quenched and r²SCAN relaxed. They are from PBE0 with 1/ε∞ of exact exchange, in one snapshot of PET-MAD's zero-point and 300 K vibrations. The sheet is cut from the 2H crystal, as r²SCAN+rVV10 relaxes that. Its edges are the free sheet's in HSE06, each moved as spin–orbit coupling moves r²SCAN's. The code is our DFT code, but for the crystal, the spin–orbit shifts and the glass's ε∞, which are VASP's.", "check_against_measurements": {"summary": "This method failed its check, against 20 barriers for holes by photoemission on MoS₂ and WS₂ of one or more layers. A change of insulator was 1.31 eV off (root mean square), where 0.5 was allowed and predicting no change gives 1.28. The values were 1.0 eV off, and the worst, one each of TiO₂ and ZnO, 2.5 eV. Three changes of channel on silica were 0.95 eV off, against 0.57. Six conduction edges by internal photoemission were from 0.4 eV too low to 1.4 eV too high. These figures are from before hydrogen was tethered to the anions in the melt. The channel's gap, which the barrier for electrons subtracts, is unchecked, as are the density, the permittivity and the bonds.", "properties": {}}, "caveats": ["The barriers rest on the dipoles of the film's faces, which the potential and the assumed amount of hydrogen set, and the standard errors leave that out. The potential feels no long-range field, and nothing keeps a film unpolarised. So a stack's barriers are for the film's middle, between faces whose own can differ by 2 eV. An insulator that is grown on a sheet may meet it quite differently, and its screening of the sheet's gap isn't included.", "A stack has a gap if r²SCAN gives it over 0.3 eV at its one k-point. The others are averaged in, and the mean is unsound if they are the majority.", "By our own rule, a cell is partly crystallised if its cations' strongest Bragg peak is over half a perfect crystal's. Glassy ones have 0.15 to 0.4 of it, and some lie between.", "The hybrid's gaps of these glasses can miss those of real films by about 2 eV either way. Silica's is 9.9 eV against a measured 8.9 (Afanas'ev and Stesmans, 2000).", "The quick quench leaves defects in some films, such as molecules of water, or silicon with under four anions."], "this_stack": {"electron_barrier_ev": 4.34, "hole_barrier_ev": -0.402, "r2scan_gap_at_one_k_point_ev": 0.656}, "mean_of_all_stacks": {"electron_barrier_ev": 3.73, "hole_barrier_ev": 0.213, "percent_with_a_gap": 93.75}, "partly_crystallised": false, "strongest_bragg_peak_of_the_cations": 0.224, "closest_pair_across_without_hydrogen": {"atoms": "S–O", "angstrom": 2.94}, "hydrogens_on_no_anion": 0, "oxygens_with_two_or_more_hydrogens": 1, "silicons_with_under_four_anions": 0, "quench_ps": 15.0, "structure_from_learned_potential": {"lattice_angstrom": [[11.0, 0.0, 0.0], [-5.5, 9.526, 0.0], [0.0, 0.0, 25.956]], "sites_fractional": [["Mo", 0.1594, 0.6737, 0.0509], ["S", 0.8272, 0.342, 0.9905], ["S", 0.8277, 0.3424, 0.1106], ["Mo", 0.327, 0.0077, 0.0512], ["S", 0.994, 0.6748, 0.9908], ["S", 0.9937, 0.6752, 0.1106], ["Mo", 0.1586, 0.1746, 0.0517], ["S", 0.8265, 0.8406, 0.9899], ["S", 0.8269, 0.8411, 0.1104], ["Mo", 0.3263, 0.5102, 0.0514], ["S", 0.9948, 0.1759, 0.9908], ["S", 0.9926, 0.1752, 0.1108], ["Mo", 0.4924, 0.8395, 0.0508], ["S", 0.1599, 0.5084, 0.9911], ["S", 0.1592, 0.508, 0.1117], ["Mo", 0.4963, 0.3419, 0.0513], ["S", 0.1593, 0.0096, 0.9924], ["S", 0.1585, 0.0068, 0.1108], ["Mo", 0.6609, 0.6749, 0.0505], ["S", 0.328, 0.3425, 0.9931], ["S", 0.3277, 0.3426, 0.1109], ["Mo", 0.8289, 0.0077, 0.0504], ["S", 0.4932, 0.6738, 0.9908], ["S", 0.4945, 0.6755, 0.1109], ["Mo", 0.661, 0.1763, 0.0508], ["S", 0.3267, 0.8408, 0.9907], ["S", 0.3265, 0.8407, 0.1106], ["Mo", 0.8279, 0.5088, 0.0507], ["S", 0.4928, 0.1738, 0.9912], ["S", 0.4946, 0.1745, 0.1108], ["Mo", 0.9917, 0.84, 0.0506], ["S", 0.6614, 0.5085, 0.9909], ["S", 0.6621, 0.5098, 0.1107], ["Mo", 0.9936, 0.3419, 0.0508], ["S", 0.66, 0.0078, 0.9918], ["S", 0.6612, 0.008, 0.1095], ["O", 0.281, 0.889, 0.3552], ["La", 0.0926, 0.8345, 0.7014], ["La", 0.4305, 0.0405, 0.2997], ["La", 0.9063, 0.5998, 0.5098], ["O", 0.7485, 0.3527, 0.4808], ["O", 0.4028, 0.2982, 0.4594], ["O", 0.2276, 0.8567, 0.6331], ["La", 0.0058, 0.3181, 0.5594], ["O", 0.2518, 0.9776, 0.8849], ["O", 0.1606, 0.2691, 0.3632], ["O", 0.2581, 0.3818, 0.5175], ["O", 0.7745, 0.7042, 0.4427], ["O", 0.6839, 0.8341, 0.516], ["La", 0.5886, 0.9754, 0.503], ["O", 0.0912, 0.1705, 0.2548], ["O", 0.3324, 0.1628, 0.2172], ["O", 0.7055, 0.4109, 0.7382], ["O", 0.836, 0.3225, 0.8365], ["O", 0.3068, 0.8473, 0.769], ["La", 0.4162, 0.9091, 0.8516], ["La", 0.7661, 0.8708, 0.8157], ["O", 0.9126, 0.5829, 0.4139], ["O", 0.4258, 0.0507, 0.5144], ["O", 0.9578, 0.8256, 0.5486], ["O", 0.8898, 0.443, 0.5821], ["La", 0.3065, 0.0303, 0.4307], ["O", 0.5293, 0.8111, 0.387], ["O", 0.074, 0.137, 0.8301], ["Si", 0.7091, 0.0428, 0.6198], ["O", 0.5441, 0.9311, 0.6283], ["O", 0.1719, 0.1045, 0.5004], ["La", 0.4809, 0.5976, 0.7646], ["Si", 0.2525, 0.2078, 0.2614], ["Si", 0.2307, 0.6871, 0.4841], ["La", 0.5341, 0.6026, 0.5001], ["O", 0.0604, 0.5645, 0.2638], ["Si", 0.6622, 0.9733, 0.376], ["Si", 0.3015, 0.2624, 0.5097], ["O", 0.9484, 0.1846, 0.4814], ["O", 0.9845, 0.9655, 0.747], ["O", 0.6666, 0.8234, 0.7333], ["O", 0.4252, 0.3493, 0.7957], ["La", 0.4216, 0.3644, 0.3641], ["Si", 0.7319, 0.1599, 0.8239], ["O", 0.5326, 0.4908, 0.6917], ["O", 0.6699, 0.4971, 0.372], ["O", 0.8025, 0.9662, 0.6223], ["O", 0.6668, 0.6357, 0.818], ["La", 0.0611, 0.3513, 0.8048], ["Si", 0.0853, 0.0213, 0.7966], ["La", 0.8953, 0.4485, 0.6724], ["O", 0.759, 0.1487, 0.6696], ["La", 0.7428, 0.3183, 0.3978], ["O", 0.2488, 0.0822, 0.779], ["La", 0.1286, 0.393, 0.2924], ["O", 0.262, 0.6795, 0.4221], ["O", 0.5319, 0.8165, 0.8183], ["O", 0.684, 0.5445, 0.5453], ["O", 0.2471, 0.5841, 0.7933], ["La", 0.9695, 0.135, 0.6898], ["O", 0.0963, 0.6343, 0.723], ["O", 0.0942, 0.1974, 0.6161], ["La", 0.6792, 0.4333, 0.8285], ["O", 0.082, 0.9719, 0.4114], ["O", 0.2368, 0.4025, 0.8756], ["La", 0.3202, 0.3849, 0.6285], ["O", 0.5715, 0.0093, 0.2268], ["O", 0.7323, 0.1346, 0.5679], ["O", 0.0006, 0.3419, 0.7236], ["O", 0.8975, 0.6848, 0.6635], ["La", 0.6202, 0.2971, 0.5552], ["O", 0.6435, 0.0332, 0.3218], ["O", 0.4004, 0.5459, 0.4144], ["Si", 0.336, 0.2389, 0.7505], ["O", 0.3696, 0.7036, 0.7069], ["O", 0.7049, 0.0603, 0.8771], ["O", 0.5338, 0.3191, 0.8895], ["La", 0.7423, 0.7223, 0.6115], ["O", 0.3768, 0.7355, 0.5142], ["La", 0.0054, 0.0008, 0.3379], ["O", 0.5732, 0.114, 0.8061], ["Si", 0.249, 0.686, 0.7482], ["O", 0.2974, 0.6113, 0.3324], ["O", 0.6452, 0.3575, 0.6421], ["O", 0.0289, 0.8725, 0.8285], ["O", 0.7972, 0.0974, 0.7831], ["La", 0.3154, 0.2384, 0.8825], ["La", 0.5665, 0.9565, 0.7255], ["La", 0.109, 0.3581, 0.4321], ["O", 0.3757, 0.2549, 0.564], ["O", 0.4863, 0.6136, 0.5939], ["La", 0.2043, 0.9663, 0.563], ["O", 0.1755, 0.4828, 0.6191], ["O", 0.9925, 0.4055, 0.3637], ["O", 0.6432, 0.0662, 0.4213], ["Si", 0.8082, 0.641, 0.3918], ["O", 0.901, 0.743, 0.3442], ["O", 0.1034, 0.5322, 0.4985], ["O", 0.2562, 0.1111, 0.3083], ["La", 0.9153, 0.9503, 0.4773], ["La", 0.0873, 0.6665, 0.3485], ["La", 0.3348, 0.7103, 0.6114], ["O", 0.3445, 0.3729, 0.2765], ["O", 0.8097, 0.977, 0.3842], ["O", 0.2284, 0.2775, 0.7235], ["Si", 0.3811, 0.6658, 0.3857], ["O", 0.4392, 0.2243, 0.7089], ["Si", 0.5856, 0.3767, 0.6956], ["O", 0.4937, 0.1943, 0.3689], ["O", 0.1743, 0.797, 0.4913], ["H", 0.6067, 0.0085, 0.1927], ["H", 0.636, 0.0114, 0.2534], ["H", 0.0233, 0.5768, 0.232], ["H", 0.3638, 0.2163, 0.1858], ["H", 0.7382, 0.1061, 0.9101], ["H", 0.2258, 0.9529, 0.9206], ["H", 0.2728, 0.4875, 0.8952], ["H", 0.099, 0.8891, 0.856]]}, "structure_after_r2scan": {"lattice_angstrom": [[11.0, 0.0, 0.0], [-5.5, 9.526, 0.0], [0.0, 0.0, 25.956]], "sites_fractional": [["Mo", 0.1471, 0.6665, 0.0577], ["S", 0.8145, 0.3338, 0.9963], ["S", 0.8138, 0.3334, 0.1172], ["Mo", 0.3138, 0.9998, 0.0577], ["S", 0.9811, 0.6672, 0.9971], ["S", 0.9798, 0.6654, 0.1178], ["Mo", 0.1463, 0.1672, 0.0586], ["S", 0.8139, 0.8324, 0.997], ["S", 0.8132, 0.833, 0.1177], ["Mo", 0.3143, 0.5015, 0.0574], ["S", 0.9818, 0.1675, 0.9971], ["S", 0.9798, 0.1671, 0.1181], ["Mo", 0.4804, 0.8327, 0.0574], ["S", 0.1475, 0.5006, 0.9972], ["S", 0.1471, 0.4997, 0.1178], ["Mo", 0.4816, 0.3331, 0.0574], ["S", 0.1445, 0.0009, 0.9991], ["S", 0.1461, 0.9991, 0.1183], ["Mo", 0.6468, 0.6662, 0.0574], ["S", 0.3141, 0.3336, 0.9983], ["S", 0.3147, 0.3353, 0.1176], ["Mo", 0.8156, 0.0003, 0.0571], ["S", 0.4806, 0.6668, 0.9969], ["S", 0.4808, 0.6671, 0.1178], ["Mo", 0.6479, 0.1673, 0.0565], ["S", 0.3138, 0.8325, 0.9974], ["S", 0.314, 0.8331, 0.1179], ["Mo", 0.8138, 0.4999, 0.0571], ["S", 0.4801, 0.1666, 0.9967], ["S", 0.4827, 0.1658, 0.1168], ["Mo", 0.9794, 0.8322, 0.0579], ["S", 0.6468, 0.4996, 0.9971], ["S", 0.6477, 0.4999, 0.1177], ["Mo", 0.9808, 0.3333, 0.0572], ["S", 0.6475, 0.999, 0.9972], ["S", 0.649, 0.001, 0.1162], ["O", 0.28, 0.8917, 0.3512], ["La", 0.0903, 0.8283, 0.6986], ["La", 0.4298, 0.0436, 0.2974], ["La", 0.9079, 0.5991, 0.5059], ["O", 0.7473, 0.3515, 0.4773], ["O", 0.3985, 0.2985, 0.4553], ["O", 0.2288, 0.8564, 0.6307], ["La", 0.0082, 0.3181, 0.557], ["O", 0.2791, 0.001, 0.8947], ["O", 0.1573, 0.2698, 0.3577], ["O", 0.2543, 0.3819, 0.5137], ["O", 0.7733, 0.706, 0.4384], ["O", 0.6847, 0.8347, 0.5138], ["La", 0.594, 0.9798, 0.4988], ["O", 0.0967, 0.1738, 0.2451], ["O", 0.3496, 0.1771, 0.2136], ["O", 0.7061, 0.4118, 0.7369], ["O", 0.8488, 0.3341, 0.8347], ["O", 0.3101, 0.849, 0.7625], ["La", 0.4141, 0.9219, 0.8426], ["La", 0.7787, 0.8848, 0.8156], ["O", 0.9119, 0.5839, 0.41], ["O", 0.4294, 0.0529, 0.5123], ["O", 0.958, 0.8246, 0.5459], ["O", 0.8881, 0.4406, 0.5791], ["La", 0.3088, 0.0335, 0.4287], ["O", 0.5279, 0.811, 0.3801], ["O", 0.0759, 0.1313, 0.8365], ["Si", 0.7137, 0.0432, 0.6173], ["O", 0.5491, 0.9312, 0.6276], ["O", 0.1707, 0.1042, 0.4984], ["La", 0.4946, 0.6086, 0.7633], ["Si", 0.256, 0.2121, 0.2568], ["Si", 0.232, 0.6887, 0.4802], ["La", 0.5341, 0.6032, 0.4962], ["O", 0.064, 0.5683, 0.2587], ["Si", 0.6607, 0.9738, 0.3707], ["Si", 0.2996, 0.2635, 0.5065], ["O", 0.9484, 0.1859, 0.4784], ["O", 0.0017, 0.9667, 0.752], ["O", 0.6812, 0.8358, 0.734], ["O", 0.4428, 0.3605, 0.7971], ["La", 0.422, 0.368, 0.3608], ["Si", 0.7423, 0.1712, 0.8224], ["O", 0.531, 0.4912, 0.692], ["O", 0.6697, 0.4993, 0.3674], ["O", 0.8077, 0.9674, 0.6208], ["O", 0.6819, 0.6478, 0.8173], ["La", 0.0728, 0.3499, 0.799], ["Si", 0.0989, 0.0224, 0.8027], ["La", 0.8948, 0.4463, 0.6687], ["O", 0.7643, 0.1504, 0.667], ["La", 0.7428, 0.3205, 0.3943], ["O", 0.2673, 0.0935, 0.7889], ["La", 0.1244, 0.391, 0.2894], ["O", 0.2616, 0.6806, 0.4177], ["O", 0.5399, 0.8292, 0.8188], ["O", 0.6837, 0.5433, 0.5411], ["O", 0.2563, 0.5877, 0.791], ["La", 0.9703, 0.1268, 0.6892], ["O", 0.1006, 0.63, 0.7201], ["O", 0.1013, 0.1951, 0.6179], ["La", 0.6942, 0.4457, 0.8258], ["O", 0.0843, 0.9765, 0.4076], ["O", 0.2528, 0.4205, 0.8739], ["La", 0.3247, 0.3881, 0.6264], ["O", 0.5273, 0.9296, 0.2314], ["O", 0.7343, 0.133, 0.5653], ["O", 0.0056, 0.3394, 0.7196], ["O", 0.8962, 0.6795, 0.6614], ["La", 0.6199, 0.2968, 0.5524], ["O", 0.6451, 0.037, 0.3164], ["O", 0.3998, 0.5467, 0.4106], ["Si", 0.3425, 0.2433, 0.7547], ["O", 0.3784, 0.7034, 0.704], ["O", 0.7153, 0.0768, 0.8776], ["O", 0.5527, 0.3459, 0.8944], ["La", 0.7462, 0.7228, 0.6058], ["O", 0.3793, 0.7375, 0.5098], ["La", 0.0058, 0.0012, 0.3344], ["O", 0.5853, 0.1299, 0.8037], ["Si", 0.2548, 0.685, 0.744], ["O", 0.2944, 0.6082, 0.3283], ["O", 0.6394, 0.3544, 0.6409], ["O", 0.0506, 0.8754, 0.8355], ["O", 0.8081, 0.1064, 0.7826], ["La", 0.3351, 0.2596, 0.8813], ["La", 0.5744, 0.9618, 0.722], ["La", 0.1082, 0.3591, 0.4285], ["O", 0.3777, 0.2608, 0.5604], ["O", 0.487, 0.6131, 0.5907], ["La", 0.2072, 0.9681, 0.5605], ["O", 0.1796, 0.4846, 0.6155], ["O", 0.9907, 0.4062, 0.3592], ["O", 0.6374, 0.0648, 0.4157], ["Si", 0.8079, 0.6425, 0.3877], ["O", 0.9009, 0.7446, 0.3401], ["O", 0.1049, 0.5335, 0.4952], ["O", 0.2524, 0.1103, 0.3028], ["La", 0.9164, 0.9503, 0.4745], ["La", 0.0869, 0.6673, 0.345], ["La", 0.3392, 0.7125, 0.6071], ["O", 0.3478, 0.3766, 0.2718], ["O", 0.8088, 0.9792, 0.3791], ["O", 0.2247, 0.2761, 0.7335], ["Si", 0.3796, 0.6656, 0.3813], ["O", 0.4362, 0.2261, 0.7099], ["Si", 0.5842, 0.3769, 0.6948], ["O", 0.4927, 0.1975, 0.3649], ["O", 0.1758, 0.7988, 0.4876], ["H", 0.5817, 0.9516, 0.2002], ["H", 0.5942, 0.9548, 0.2611], ["H", 0.0278, 0.5888, 0.2284], ["H", 0.4157, 0.2598, 0.1951], ["H", 0.7581, 0.1348, 0.9074], ["H", 0.2679, 0.9799, 0.931], ["H", 0.3032, 0.5215, 0.8697], ["H", 0.1163, 0.8985, 0.8646]]}, "definitions": "The barrier for holes is the channel's valence edge less the insulator's, and that for electrons is the insulator's conduction edge less the channel's. By our own rule, the glass's valence edge passes over one filled level for every 20 anions, which in oxides usually puts it 0.2 to 0.7 eV under the highest, and with nitrogen can put it further. Its conduction edge passes over up to as many empty levels that are spread over fewer than ten atoms.", "run_times": ["r²SCAN and HSE06 on the channel in our DFT code, 2 runs (3 to 12 atoms): 8 to 30 s each on 16 vCPUs (AMD EPYC, Intel Xeon).", "melt, quench and vibrations of the glass with PET-MAD, 6 runs (98 atoms): 1,743 to 2,119 s each on 4 vCPUs (AMD EPYC).", "r²SCAN relaxation of the glass in our DFT code, 6 runs (98 atoms): 202 to 848 s each on 16 vCPUs (AMD EPYC, Intel Xeon).", "levels of the glass in our DFT code, once with HSE06 and twice with dielectric-dependent PBE0, 6 runs (98 atoms): 207 to 514 s each on 16 vCPUs (AMD EPYC).", "melt and quench of the film with PET-MAD, 16 runs (118 atoms): 1,985 to 2,770 s each on 4 vCPUs (AMD EPYC).", "relaxation of the sheet on the film with PET-MAD and D3, 16 runs (154 atoms): 447 to 1,553 s each on 4 vCPUs (AMD EPYC).", "r²SCAN+rVV10 relaxation of the stack in our DFT code, 16 runs (154 atoms): 77 to 162 s each on 16 vCPUs (AMD EPYC, Intel Xeon)."]}